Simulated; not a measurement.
{"formula": "C12H16N6NiO2S2", "space_group": "P-1", "property": "magnetic ground state among collinear orders", "method": {"name": "r²SCAN+rVV10", "program": "dft", "known_error": "On insulators without a U in our tests, it told rightly whether a magnet has a net moment or is an antiferromagnet in 124 of 135, missed measured ordered moments by 0.4 μB on average, and gave an order to 9 of 22 that really have none. Its competing phases and elements may have used any of our builds. Put on one zero, their energies agreed within 0.13 meV per atom in nine of ten, but about one magnetic run in fifty ended in another state."}, "notes": ["The moments are spins alone, and a site's is that within a sphere whose radius is about 0.4 of its atom's shortest bond.", "A label such as N1 counts that element's sites, in the structure's order.", "Without a U, the gap in r²SCAN+rVV10 of a compound with moments on an open d shell can be several times too narrow."], "caution": "Some of these results are doubtful; see the notes after them.", "values": {"magnetic_order": "ferromagnetic", "kind_of_order_is_decided_in_this_method": false, "net_moment_μB_per_formula_unit": 2.0, "magnetisation_T": 0.058, "site_moments_μB": {"Ni": 1.66, "N1": 0.04}}, "structure": {"cell": {"a": 6.853, "b": 7.797, "c": 9.025, "alpha": 63.7, "beta": 68.02, "gamma": 81.92}, "sites": [["Ni", "1a", 0, 0, 0], ["C", "2i", 0.1313, 0.5974, 0.1777], ["C", "2i", 0.2099, 0.2632, 0.3682], ["C", "2i", 0.2111, 0.4173, 0.1947], ["C", "2i", 0.2203, 0.6994, 0.8805], ["C", "2i", 0.2926, 0.5187, 0.8976], ["C", "2i", 0.4277, 0.1962, 0.6965], ["O", "2i", 0.1279, 0.0209, 0.1677], ["N", "2i", 0.1354, 0.7365, 0.0224], ["N", "2i", 0.2567, 0.1368, 0.7926], ["N", "2i", 0.2874, 0.3788, 0.053], ["H", "2i", 0.0603, 0.6288, 0.2919], ["H", "2i", 0.0745, 0.1649, 0.4281], ["H", "2i", 0.1947, 0.9169, 0.242], ["H", "2i", 0.2021, 0.3222, 0.4593], ["H", "2i", 0.2205, 0.1353, 0.1122], ["H", "2i", 0.2255, 0.814, 0.7543], ["H", "2i", 0.3508, 0.1786, 0.351], ["H", "2i", 0.355, 0.4866, 0.7833], ["S", "2i", 0.3364, 0.719, 0.4386]], "relaxed_in": "r²SCAN+rVV10", "starting_structure": "a measured one from the Crystallography Open Database"}, "ground_state": {"method": "r²SCAN+rVV10", "program": "dft", "energy_above_hull_meV_per_atom": 201}, "notes_on_the_results": {"notes": ["The lowest orders that were compared lie within 1 meV per magnetic atom of each other, so in this method the crystal would order only below about 10 K, if at all, unless other pairs of spins couple more strongly.", "Its volume ends 7% smaller than in the measured structure from which it began. The calculation leaves out thermal and zero-point expansion.", "The magnetic order is undecided, since the lowest states are too close to rank with confidence. One of them has opposed spins and no net moment, and the values are for another.", "This is the lowest state found from nine collinear starts. With the full k-points, and relaxed only where that promised a gain, the best other state, in which the share of Ni–Ni pairs that are opposed is none at 6.85 Å, none at 7.80 Å and all at 8.94 Å, lies within 0.1 meV per Ni of it.", "Removing the spin costs 1.9 eV with no atom moved, so that wasn't relaxed."]}}